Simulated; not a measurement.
{"formula": "Sr5Br8Cl2", "space_group": "P4/n", "property": "effective masses", "method": {"name": "r²SCAN+rVV10 without spin–orbit coupling or phonons, as the bare bands' conductivity masses, averaged over each edge's carriers at 300 K", "program": "The DFT code and BoltzTraP2 26.3.1", "known_error": "We have no test on bands as narrow as its holes', whose masses depend strongly on the functional, and whose real carriers often hop as small polarons, while in our tests the electrons' masses of 12 semiconductors were 8% off HSE06's."}, "notes": ["A carrier's mass is the harmonic mean over directions.", "The distance to the next band is the least at one k-point, among the states within 0.1 eV of the edge.", "Coordinates of k are in the reciprocal axes of the conventional cell.", "The remaining notes are on the crystal's structure and ground state.", "The gap of a halide in r²SCAN+rVV10 is typically 25 to 35% too narrow, by our tests."], "caution": "Some of these results are doubtful; see the notes after them.", "values": {"electron_mass_mₑ": 0.76, "electron_masses_by_direction_mₑ": {"in the ab plane": 0.81, "along c": 0.67}, "electron_density_of_states_mass_mₑ": 0.74, "effective_density_of_conduction_states_at_300_K_per_cm3": 1.6e+19, "conduction_bottom_at": "Z", "distance_to_the_next_conduction_band_eV": 0.22, "hole_mass_mₑ": 9.7, "hole_masses_by_direction_mₑ": {"in the ab plane": 8.7, "along c": 13}, "hole_density_of_states_mass_mₑ": 11, "effective_density_of_valence_states_at_300_K_per_cm3": 8.6e+20, "valence_top_at": "near k = (0.22, 0.11, 0)", "distance_to_the_next_valence_band_eV": 0.0}, "structure": {"origin_choice": 2, "cell": {"a": 11.449, "c": 6.93}, "sites": [["Sr", "2c", 0.25, 0.25, 0.1331], ["Sr", "8g", 0.0966, 0.6053, 0.2496], ["Br", "8g", 0.0366, 0.3403, 0.3711], ["Br", "8g", 0.0397, 0.1606, 0.8859], ["Cl", "2a", 0.25, 0.75, 0], ["Cl", "2b", 0.25, 0.75, 0.5]], "relaxed_in": "r²SCAN+rVV10", "starting_structure": "a calculated one from the Materials Project"}, "ground_state": {"method": "r²SCAN+rVV10", "program": "dft", "energy_above_hull_meV_per_atom": 0, "magnetic_order": "none"}, "notes_on_the_results": {"notes": ["HSE06 puts the conduction bottom at Γ, so the electrons' masses may differ from these.", "With spin–orbit coupling the valence top is at Γ, so the holes' masses may differ from these."]}, "run_times": {"this_property": ["r²SCAN+rVV10 single point with band energies, 6 runs (30 atoms, 12 k-points): from 14 s (bands at 12 k-points) to 1.9 min (bands at 320 k-points) on 16 vCPUs (AMD EPYC), summing to 5.7 min.", "r²SCAN+rVV10 single point with band energies (30 atoms, 12 k-points, bands at 1 k-point): 18 s on 4 vCPUs (AMD EPYC).", "BoltzTraP2, band interpolation and Boltzmann transport (30 atoms, 16 bands, 357 irreducible k-points): 7 s on 4 vCPUs (Intel Xeon).", "Together these used 93 vCPU-minutes."]}}